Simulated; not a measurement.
{"formula": "AuNbS2", "space_group": "P-6m2", "property": "Bader charges", "method": {"name": "r²SCAN, with Bader's analysis of the density", "program": "our DFT code", "known_error": "In our tests on over 100 crystals, our DFT code's and VASP's mean charges of an element differed by 0.01 e in the median, and by about 0.3 e at most, in perchlorates, where our DFT code's match a calculation with all the electrons."}, "notes": ["A Bader charge is not an oxidation state: in a salt it's usually smaller, and in an alloy it also counts how the atoms share the space.", "Our own script averages the atoms' charges, and gives any maximum of the density on a bond between two like atoms of a non-metal or metalloid to those atoms.", "Electrons between the atoms, as in an electride, count as an atom's unless the density has a maximum there.", "The values leave out spin–orbit coupling."], "caution": "The crystal's structure or ground state is in some doubt; see the notes after the results.", "values": {"mean_charges_e": {"Au": 0.18, "Nb": 1.53, "S": -0.85}, "mean_basin_volumes_Å3": {"Au": 23.4, "Nb": 13.2, "S": 19.3}}, "structure": {"cell": {"a": 3.351, "c": 7.725}, "sites": [["Au", "1a", 0, 0, 0], ["Nb", "1d", "1/3", "2/3", 0.5], ["S", "2g", 0, 0, 0.3006]], "relaxed_in": "r²SCAN", "starting_structure": "a calculated one, made by putting other elements into a structure from the Materials Project or the Crystallography Open Database and relaxing it with the learned potential PET-OMat"}, "ground_state": {"method": "r²SCAN", "program": "our DFT code", "energy_above_hull_meV_per_atom": 0, "magnetic_order": "none"}, "notes_on_the_results": {"notes": ["The remaining notes are on the crystal's structure and ground state.", "The ground state's bands, in r²SCAN, touch or overlap only slightly, and that functional can close a real gap."]}, "run_times": {"this_property": ["Our DFT code, r²SCAN single point with Bader charges (4 atoms, 3,600 k-points): 15 s on 4 vCPUs (AMD EPYC)."]}}